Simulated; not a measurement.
{"formula": "Mg3NiPd2", "space_group": "P4/mmm", "property": "relaxed structure and formation energy", "method": {"name": "r²SCAN", "program": "dft", "known_error": "On magnetic metals in our tests, it missed measured formation enthalpies by 0.08 eV per atom and volumes by 2% on average. Its competing phases and elements may have used any of our builds. Put on one zero, their energies agreed within 0.13 meV per atom in nine of ten, but about one magnetic run in fifty ended in another state."}, "notes": ["A learned potential took the relaxation's first steps, and DFT finished it. No distortion of lower symmetry was looked for, except any that an order of spins or orbitals brings, so the crystal may be unstable against one.", "The hull is built from a list of measured and predicted phases of these elements, in the same method. Most of those were relaxed by a learned potential and then loosely by DFT, which in a few left the potential's cell as it was.", "In our tests the cohesive energies of 22 transition metals missed by 0.4 eV per atom on average, and a compound carries its elements' errors in proportion.", "The states at the Fermi level are averaged over about 0.1 eV.", "A label such as Mg1 counts that element's sites, in the structure's order.", "The formation energy is relative to hcp Mg, ferromagnetic fcc Ni and fcc Pd (ferromagnetic in r²SCAN, unlike the real metal; the moments lower that metal by about 10 meV per Pd atom).", "Our list of phases has no other structure of this formula, so none was compared."], "caution": "Some of these results are doubtful; see the notes after them.", "values": {"formation_energy_eV_per_atom": -0.502, "energy_above_hull_meV_per_atom": 31, "cohesive_energy_eV_per_atom": 3.5, "band_gap_eV": 0.0, "states_at_fermi_level_per_eV_per_atom": 0.36, "unenhanced_sommerfeld_coefficient_mJ_per_K2_per_mol_of_atoms": 0.86, "density_g_per_cm3": 6.33, "volume_Å3_per_atom": 15.05, "magnetic_order": "ferromagnetic", "kind_of_order_is_decided_in_this_method": false, "net_moment_μB_per_formula_unit": 0.25, "dimensions_of_bonding": 3, "is_polar": false, "nearest_neighbours_Å": {"Mg–Ni": 2.64, "Mg–Pd": 2.72}, "neighbours": {"Mg1": "8 Pd at 2.72 Å and 4 Mg at 3.07 Å", "Mg2": "4 Ni at 2.64 Å, 4 Pd at 2.72 Å and 5 Mg (1 at 3.01 and 4 at 3.07 Å)", "Ni": "8 Mg at 2.64 Å, 4 Ni at 3.07 Å and 2 Pd at 3.15 Å", "Pd": "8 Mg at 2.72 Å, 4 Pd at 3.07 Å and 1 Ni at 3.15 Å"}, "lowest_mixture_of_other_formulas": [{"formula": "MgPd", "space_group": "Pm-3m", "share_of_atoms": 0.5, "formation_energy_eV_per_atom": -0.717, "structure_is_from": "the Materials Project"}, {"formula": "MgNi2", "space_group": "P6_3/mmc", "share_of_atoms": 0.25, "formation_energy_eV_per_atom": -0.167, "structure_is_from": "the Materials Project"}, {"formula": "Mg2Pd", "space_group": "Fd-3m", "share_of_atoms": 0.25, "formation_energy_eV_per_atom": -0.528, "structure_is_from": "the Materials Project"}], "energy_above_that_mixture_meV_per_atom": 31}, "structure": {"cell": {"a": 3.067, "c": 9.599}, "sites": [["Mg", "1a", 0, 0, 0], ["Mg", "2g", 0, 0, 0.3432], ["Ni", "1d", 0.5, 0.5, 0.5], ["Pd", "2h", 0.5, 0.5, 0.1718]], "relaxed_in": "r²SCAN", "before_relaxation": {"source": "a calculated one from the Alexandria database", "space_group": "P4/mmm", "cell": {"a": 3.056, "c": 9.957}, "sites": [["Mg", "1a", 0, 0, 0], ["Mg", "2g", 0, 0, 0.3434], ["Ni", "1d", 0.5, 0.5, 0.5], ["Pd", "2h", 0.5, 0.5, 0.1719]]}}, "notes_on_the_results": {"notes": ["The magnetic order is undecided, since the lowest states are too close to rank with confidence. DFT often gives a metal weak moments that the real one lacks, so this one's may not be real."]}, "run_times": {"relaxation_and_ground_state": ["The learned potential PET-OMat, first guess at the structure, which DFT may not use (6 atoms): 7 s on 4 vCPUs (AMD EPYC).", "r²SCAN single point, 15 runs: from 9 s (6 atoms, 128 k-points, spin-polarised) to 48 s (12 atoms, 192 k-points, spin-polarised, light settings) on 4 vCPUs (AMD EPYC), summing to 5.0 min.", "r²SCAN single point (12 atoms, 484 k-points, spin-polarised): 13 s on 16 vCPUs (AMD EPYC).", "r²SCAN relaxation, 5 runs (spin-polarised): from 10 s (6 atoms, 432 k-points, 4 steps) to 23 s (12 atoms, 484 k-points, 6 steps) on 16 vCPUs (AMD EPYC), summing to 85 s.", "r²SCAN relaxation (6 atoms, 392 k-points, spin-polarised, 2 steps): 19 s on 4 vCPUs (AMD EPYC).", "r²SCAN single point, 3 runs (12 atoms, spin-polarised, light settings): from 35 s to 3.9 min (both of those: 200 k-points) on 4 vCPUs (AMD EPYC), summing to 5.1 min.", "r²SCAN single point (24 atoms, 96 k-points, spin-polarised, light settings): 43 s on 16 vCPUs (AMD EPYC).", "r²SCAN single point with band energies (6 atoms, 972 k-points, bands at 234 k-points, spin-polarised): 15 s on 16 vCPUs (AMD EPYC).", "Together these used 84 vCPU-minutes."]}}